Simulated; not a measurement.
{"property": "adsorption energy", "adsorbate": "Br2", "adsorbate_name": "bromine", "adsorbate_formula": "Br2", "surface": "bare TiN(100)", "series": ["Adsorption of the halogens on bare TiN(100), changing the halogen", "Adsorption of Br2 on the metals, nitrides and oxides that meet in selective deposition, changing the surface"], "definition": "The energy of the slab with one adsorbate, less those of the relaxed clean slab and the free adsorbate, so that a negative one means binding. It has no zero-point, thermal or spin–orbit term.", "method": "Plane-wave PAW DFT, with a dipole correction and Gaussian smearing of 0.2 eV, extrapolated to none. r²SCAN+rVV10 relaxed the slabs at a cutoff of 570 eV with a shifted 2×2 mesh, and their energies are single points with a Γ-centred 3×3 mesh. rev-vdW-DF2, vdW-DF2 and RPBE each relaxed the lowest structure and its references again, with no search of its own (so a looser form may be lower in it) and with the slab scaled to its own lattice, at 510 eV (570 for vdW-DF2). The free adsorbate is in a box, at Γ with 0.01 eV of smearing. The DFT code's cutoffs are the middle of a smooth edge, and its single points have its search for lower electronic states. The slab's runs have no spin.", "slab": "The slab was cut from the bulk crystal, with 4 atomic layers. The lowest 2 are held at the bulk's places. Its cell has 52 Ti and 52 N, and one adsorbate on one side, which is 0.86 per nm².", "search": "The learned potential PET-MAD with D3 and another learned potential proposed poses from 208 starts and 24 further moves. DFT took a few steps in 9 trials, and went on to relax 5. The search was for the whole molecule, and didn't look for its reactions, whose products may lie much lower. Starts were put in contact, so a barrier may lie between the gas and a structure here.", "known_errors": "Against 5 measured energies of small molecules on RuO₂, IrO₂ and TiN, r²SCAN+rVV10 failed our check. It missed them by 0.47 eV on average (41% of their mean), mostly binding too strongly. The other methods' errors in the energies were 31% in rev-vdW-DF2, 17% in vdW-DF2 and 36% in RPBE. None of those adsorbates split or took the slab's atoms. Against the RPA on its own structures, on Cu, Ru, Mo and TiN, r²SCAN+rVV10 bound molecules more strongly by 0.42 eV on average (44%, in 38 cases), and atoms and radicals by 0.45 eV (12%, in 17). rev-vdW-DF2 did so by 21% and 13%. In 70 random cases, two searches that were at least as thorough as this one differed by over 0.05 eV in five (by up to 1.2 eV, or about 50%), and in a sixth only one of them found a minimum with the molecule whole. So a lower structure is missed in a few per cent or more. In 25 cases, 1.3 to 2 times the area moved the energy by 0.02 eV on average (1%), and 0.19 at most. On ten metallic faces two more held layers moved CO's and O's energies by 0.06 eV on average (2%), and by 0.13 at most. ", "outcome": "No start stayed whole when DFT relaxed it, even one that began with no bond to the surface, so there is no value for the whole adsorbate. The rest is for the lowest product of those starts or of the same at other sites, which needn't be the lowest that there is.", "energy_of_that_product_eV": {"r²SCAN+rVV10": -5.03, "rev-vdW-DF2": -4.35, "vdW-DF2": -4.45, "RPBE": -3.78}, "in_r²SCAN+rVV10": {"geometry": {"about": "A bond here is a distance within 0.4 Å of the sum of two covalent radii, or 0.3 Å with H.", "binding": "It is split into 2 × Br (bonded to the surface's Ti). Within the adsorbate 1 Br–Br bond opened.", "bonds_to_the_surface": {"adsorbate Br to surface Ti (which had 5 N among its neighbours)": {"ang": [2.5, 2.5], "bond_index_ICOBI": [0.69, 0.69]}}, "height_of_its_lowest_Br_over_the_outermost_N_and_Ti_ang": 2.64, "largest_move_in_the_slab_but_for_H_ang": {"Ti": 0.22}}, "rVV10's_term_within_the_whole_eV": -0.27, "bader_charges_e": {"net_on_the_adsorbate's_atoms": -1.32, "at_its_closest_bonds_before_and_after": {"adsorbate Br": [0.0, -0.66], "surface Ti (which had 5 N among its neighbours)": [1.84, 1.94]}}, "dipole_of_the_free_adsorbate_debye": 0.0, "work_function_clean_and_covered_eV": [2.78, 4.62], "d_band_centre_of_the_clean_site_from_the_fermi_level_eV": {"Ti": 0.83}, "other_relaxed_structures": [{"binding": "It is split into 2 × Br (bonded to the surface's Ti). Within the adsorbate 1 Br–Br bond opened.", "energy_from_the_same_zero_eV": -4.85}], "structure": {"about": "In Å, from the slab's nearest atom, with z along the outward normal.", "cell_ang": [[10.77, 0.0, 0.0], [0.0, 10.77, 0.0], [0.0, 0.0, 23.0]], "adsorbate": ["Br -0.01 0.02 2.50", "Br 4.98 7.44 2.50"], "nearest_atoms_of_the_slab": ["Ti 0.00 0.00 0.00", "Ti 4.96 7.46 0.00", "N -0.42 2.09 -0.12", "N 5.38 5.37 -0.12", "N 7.05 7.88 -0.12", "N -2.09 -0.42 -0.12", "N 2.08 0.42 -0.11", "N 2.88 7.04 -0.11", "N 0.41 -2.08 -0.11", "N 4.55 9.54 -0.11"]}}, "as_the_other_functionals_relaxed_it": {"rev-vdW-DF2": {"lattice_longer_by_percent": 0.1, "bond_from_its_Br_to_Ti_ang": 2.51}, "vdW-DF2": {"lattice_longer_by_percent": 2.5, "bond_from_its_Br_to_Ti_ang": 2.54}, "RPBE": {"lattice_longer_by_percent": 1.2, "bond_from_its_Br_to_Ti_ang": 2.55}}, "orbital_levels_from_the_vacuum_eV": {"about": "An empty level within 1.2 eV of the vacuum is left out.", "r²SCAN+rVV10": {"free_adsorbate": {"highest_filled": -7.11, "lowest_empty": -4.46}}}, "runs_below": "They are those on the slab with its adsorbate, and any that ran out of memory. The references' had like inputs, and are left out with their warnings. The first steps were stopped after six on purpose, which the DFT code can call a failure.", "run_times": ["relaxations with a learned potential, and not DFT (106 atoms): 25 s on one shared H100.", "search for poses with the learned potential PET-MAD-S 1.6.0 and D3 (106 atoms): 343 s on 16 vCPUs (Intel Xeon).", "r²SCAN+rVV10 first steps from several poses in the DFT code, 3 runs (106 atoms): 306 to 464 s each on 8 vCPUs (AMD EPYC).", "r²SCAN+rVV10 relaxation, 4 runs (106 atoms): 104 to 593 s each on 8 vCPUs (AMD EPYC).", "run in the DFT code that needed more memory: 332 s on 8 vCPUs (AMD EPYC).", "r²SCAN+rVV10 single point (106 atoms): 278 s on 16 vCPUs (AMD EPYC).", "r²SCAN+rVV10 single point (106 atoms): 820 s on 8 vCPUs (Intel Xeon).", "rev-vdW-DF2 relaxation (106 atoms): 76 s on 8 vCPUs (AMD EPYC).", "rev-vdW-DF2 single point (106 atoms): 78 s on 8 vCPUs (AMD EPYC).", "vdW-DF2 relaxation (106 atoms): 143 s on 8 vCPUs (AMD EPYC).", "vdW-DF2 single point (106 atoms): 170 s on 8 vCPUs (AMD EPYC).", "RPBE relaxation (106 atoms): 82 s on 8 vCPUs (AMD EPYC).", "RPBE single point (106 atoms): 119 s on 8 vCPUs (Intel Xeon)."]}